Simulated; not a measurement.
{"formula": "K4Sc3PaTe8", "space_group": "R-3m", "property": "magnetic ground state among collinear orders", "method": {"name": "r²SCAN+rVV10", "program": "dft", "known_error": "On compounds of Ce, Yb and the actinides in our tests, it told rightly whether a magnet has a net moment or is an antiferromagnet in 29 of 41, and gave moments to 30 of 43 that have no magnetic order. Its competing phases and elements may have used any of our builds. Put on one zero, their energies agreed within 0.13 meV per atom in nine of ten, but about one magnetic run in fifty ended in another state."}, "notes": ["The moments are spins alone, and a site's is that within a sphere whose radius is about 0.4 of its atom's shortest bond.", "The values with spin–orbit coupling rest on a further run, with no atom moved and the spins started along c. All the others leave it out.", "Few compounds of Pa have been made, so a missing competing phase is likelier than usual.", "A partly filled 5f shell has several states in r²SCAN, and a calculation can end in one that is up to 0.1 eV per atom above the lowest, with another gap and another ranking of the magnetic orders. In our tests, r²SCAN's volumes for metals with moments on uranium, plutonium or americium ran from 6% too small to 15% too large.", "The fillings of the 5f orbitals in these states weren't compared, so some of the difference between them may not be a coupling of the spins.", "r²SCAN+rVV10 can give a metal moments that are too large, or that the real one lacks, and can choose the wrong order."], "caution": "Some of these results are doubtful; see the notes after them.", "structure": {"cell": {"a": 8.67, "c": 24.337}, "sites": [["K", "3a", 0, 0, 0], ["K", "9e", 0.5, 0, 0], ["Sc", "9d", 0.5, 0, 0.5], ["Pa", "3b", 0, 0, 0.5], ["Te", "6c", 0, 0, 0.2331], ["Te", "18h", 0.1604, 0.8396, 0.0975]], "relaxed_in": "r²SCAN+rVV10", "starting_structure": "a calculated one from the Alexandria database"}, "values": {"magnetic_order": "ferrimagnetic", "kind_of_order_is_decided_in_this_method": true, "net_moment_μB_per_formula_unit": 0.09, "magnetisation_T": 0.002, "site_moments_μB": {"Sc": [0.19, 0.01, -0.15], "Pa": [1.3, -1.24]}, "spin_polarisation_at_fermi_level_percent": -26, "with_spin_orbit": {"sizes_of_spin_moments_μB": {"Sc": {"from": 0.01, "to": 0.18}, "Pa": 1.12}, "net_spin_moment_μB_per_formula_unit": 0.08}, "without_it_on_the_same_k_points": {"sizes_of_spin_moments_μB": {"Sc": {"from": 0.0, "to": 0.19}, "Pa": 1.28}, "net_spin_moment_μB_per_formula_unit": 0.08}, "list_of_orders_from_another_structure_or_filling": [{"order": "the ground state's order (spins opposed in 2/3 of the Pa–Pa pairs at 8.65 Å and 1/3 at 9.54 Å)", "energy_meV_per_magnetic_atom": -25}, {"order": "parallel spins", "energy_meV_per_magnetic_atom": 0}, {"order": "spins opposed in none of the Pa–Pa pairs at 8.65 Å and all at 9.54 Å", "energy_meV_per_magnetic_atom": 4.5}, {"order": "spins opposed in 2/3 of the Pa–Pa pairs at 8.65 Å and 2/3 at 9.54 Å", "energy_meV_per_magnetic_atom": 7.7}]}, "ground_state": {"method": "r²SCAN+rVV10", "program": "dft", "energy_above_hull_meV_per_atom": 18}, "notes_on_the_results": {"notes": ["By their coarse meshes of k-points, the list's energies can be several meV off.", "The runs in the list of orders had another structure, spin state or filling of the orbitals than the ground state, so their energies don't measure the coupling of its spins.", "The polarisation is averaged over about 0.1 eV, and is negative since it favours the minority spin.", "The moments on protactinium are the spins alone, without the orbital moment, which opposes the spin and is usually as large or larger. The real moments on protactinium, and their order, may be quite different, and in many such metals they vanish.", "Spins are opposed in 2/3 of the Pa–Pa pairs at 8.67 Å and in 1/3 at 9.53 Å.", "This is the lowest state found from seven collinear starts. The list's distances and energies, per Pa, are from rougher runs with fewer k-points, on the structure to which parallel spins first relaxed. With the two compared states relaxed and with the full k-points, this state lies 26 meV per Pa below parallel spins. The list leaves out the state without moments, which lies at +471.", "Parallel spins gain 26 meV per Pa on leaving the crystal's symmetry, under which the electrons share a degenerate level's orbitals equally. That comes from filling some of those orbitals rather than others, together with the distortion, and mostly from the filling if the atoms hardly move. The comparison of the orders allows for it.", "Spin–orbit coupling, which the search of orders leaves out, splits an f shell's levels by itself, so the real crystal may gain nothing by distorting.", "In its magnetic order, a distortion strains the crystal by up to 0.4% and shifts atoms by up to 0.02 Å, which is averaged out in the structure that is given.", "The ground state's Fermi level lies about 0.5 eV above a gap of about 1.0 eV, with 4 electrons between them for every 32 atoms. It isn't a half-metal: the minority spin has a gap of 0.34 eV, but the Fermi level lies 0.15 eV above it. DFT can miss strong correlation in the 5f bands of protactinium, so the real states at the Fermi level may be quite different."]}}